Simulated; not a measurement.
{"series": "La on Si's site in 3C-SiC, at each charge, as a scatterer of heat", "what_changes": "the charge", "about": "These values are gathered from the members' own records, and the series may have further members that aren't given here. A pair of members is compared in the methods that have both. The methods disagree on it if two put it in opposite orders, each by more than any stated margin, and it's otherwise too close to tell if one is within that margin. Signs are counted likewise. A percentage is null where the mean size is within the margin. Agreement between methods doesn't show that they're right.", "quantities": [{"quantity": "the thermal resistivity that 1e20 defects per cm³ add at 300 K, in m K/kW", "methods_and_checks": ["Each value is from VASP's force constants in that method, our T-matrix for one defect, and phono3py's Boltzmann equation, with our own sum over the three lowest branches. HSE06 and PBEsol take part of their force constants from r²SCAN, so the three aren't independent. Scattering by free carriers is left out, and for dopants that give them the measured added resistivity is typically four times r²SCAN's. For other impurities r²SCAN's is typically off by a factor of 1.6, either way. Both missed our pass mark of 1.5. Defects nearly always lower the conductivity, so the tally of signs says little here."], "members": [{"member": "a charge of 0", "r²SCAN": 5.23, "HSE06": 5.09, "PBEsol": 6.16}, {"member": "a charge of −1", "r²SCAN": 4.55, "HSE06": 4.52, "PBEsol": 4.79}], "agreement": {"all methods": {"on_each_member's_sign": {"agree": 2, "disagree": 0}, "on_each_pair's_order": {"agree": 1, "disagree": 0}}, "HSE06 against r²SCAN": {"on_each_member's_sign": {"agree": 2, "disagree": 0}, "on_each_pair's_order": {"agree": 1, "disagree": 0}, "mean_difference": -0.085, "mean_absolute_difference_as_percent_of_the_mean_size": 1.7, "mean_absolute_difference_in_changes_between_members_as_percent_of_their_mean_size": 16.2}, "PBEsol against r²SCAN": {"on_each_member's_sign": {"agree": 2, "disagree": 0}, "on_each_pair's_order": {"agree": 1, "disagree": 0}, "mean_difference": 0.585, "mean_absolute_difference_as_percent_of_the_mean_size": 12.0, "mean_absolute_difference_in_changes_between_members_as_percent_of_their_mean_size": 101.5}}}, {"quantity": "the fall in the conductivity, as a mean over directions, at 300 K with 1e20 defects per cm³, in per cent", "methods_and_checks": ["Each value is from VASP's force constants in that method, our T-matrix for one defect, and phono3py's Boltzmann equation, with our own sum over the three lowest branches. HSE06 and PBEsol take part of their force constants from r²SCAN, so the three aren't independent. Scattering by free carriers is left out, and for dopants that give them the measured added resistivity is typically four times r²SCAN's. For other impurities r²SCAN's is typically off by a factor of 1.6, either way. Both missed our pass mark of 1.5. Defects nearly always lower the conductivity, so the tally of signs says little here."], "members": [{"member": "a charge of 0", "r²SCAN": 71.4, "HSE06": 72.5, "PBEsol": 74.0}, {"member": "a charge of −1", "r²SCAN": 68.5, "HSE06": 70.0, "PBEsol": 68.9}], "agreement": {"margin": 1.0, "all methods": {"on_each_member's_sign": {"agree": 2, "disagree": 0}, "on_each_pair's_order": {"agree": 1, "disagree": 0}}, "HSE06 against r²SCAN": {"on_each_member's_sign": {"agree": 2, "disagree": 0}, "on_each_pair's_order": {"agree": 1, "disagree": 0}, "mean_difference": 1.3, "mean_absolute_difference_as_percent_of_the_mean_size": 1.9, "mean_absolute_difference_in_changes_between_members_as_percent_of_their_mean_size": 13.8}, "PBEsol against r²SCAN": {"on_each_member's_sign": {"agree": 2, "disagree": 0}, "on_each_pair's_order": {"agree": 1, "disagree": 0}, "mean_difference": 1.5, "mean_absolute_difference_as_percent_of_the_mean_size": 2.1, "mean_absolute_difference_in_changes_between_members_as_percent_of_their_mean_size": 75.9}}}, {"quantity": "the guest's mean stiffness against being moved alone, as a change in per cent from that of the atom that it replaces", "methods_and_checks": ["Each value is from VASP's force constants in that method, our T-matrix for one defect, and phono3py's Boltzmann equation, with our own sum over the three lowest branches. HSE06 and PBEsol take part of their force constants from r²SCAN, so the three aren't independent. Scattering by free carriers is left out, and for dopants that give them the measured added resistivity is typically four times r²SCAN's. For other impurities r²SCAN's is typically off by a factor of 1.6, either way. Both missed our pass mark of 1.5."], "members": [{"member": "a charge of 0", "r²SCAN": -35.0, "HSE06": -35.0, "PBEsol": -34.0}, {"member": "a charge of −1", "r²SCAN": -24.0, "HSE06": -25.0, "PBEsol": -25.0}], "agreement": {"margin": 2.0, "all methods": {"on_each_member's_sign": {"agree": 2, "disagree": 0}, "on_each_pair's_order": {"agree": 1, "disagree": 0}}, "HSE06 against r²SCAN": {"on_each_member's_sign": {"agree": 2, "disagree": 0}, "on_each_pair's_order": {"agree": 1, "disagree": 0}, "mean_difference": -0.5, "mean_absolute_difference_as_percent_of_the_mean_size": 1.7, "mean_absolute_difference_in_changes_between_members_as_percent_of_their_mean_size": 9.1}, "PBEsol against r²SCAN": {"on_each_member's_sign": {"agree": 2, "disagree": 0}, "on_each_pair's_order": {"agree": 1, "disagree": 0}, "mean_difference": 0.0, "mean_absolute_difference_as_percent_of_the_mean_size": 3.4, "mean_absolute_difference_in_changes_between_members_as_percent_of_their_mean_size": 18.2}}}]}